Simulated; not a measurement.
{"material": "amorphous P₀.₇Si₀.₃O₂.₃₅ on Si₃Ge", "family": "amorphous insulators on silicon, germanium and other cubic channels", "design": {"channel": "Si3Ge", "host": "P", "guest": "Si", "share": 0.3, "nitrogen": 0}, "what": "band alignment of amorphous P₀.₇Si₀.₃O₂.₃₅ and Si₃Ge(001), as the mean of 10 stacks", "method": "A stack is periodic, with two abrupt interfaces on Si₃Ge(001), and has no native oxide, interlayer, hydrogen or fixed charge. The insulator has just enough extra anions to take the electrons of the faces' cut bonds. The channel is an unstrained, ordered cell of eight atoms, and not a random alloy. The insulator was melted and quenched between the faces by the learned potential PET-MAD, with every mass set to 25 u, under restraints that keep the channel whole, its back bonds free of anions, the anions apart and the film unpolarised. Then r²SCAN relaxed it for up to about eight steps at one k-point, with the channel's inner planes held, and lined up the two sides by the potentials at their atoms. The insulator's edges are medians over 5 cells of the glass alone, which PET-MAD quenched and r²SCAN relaxed. They are from PBE0 with 1/ε∞ of exact exchange, in one snapshot of PET-MAD's zero-point and 300 K vibrations. The channel's edges are HSE06's at r²SCAN's lattice, with the valence edge raised as spin–orbit coupling raises r²SCAN's. The code is our DFT code, but for the channel's lattice and spin–orbit shift and the glass's ε∞, which are VASP's. The optical permittivity is from r²SCAN in VASP.", "check_against_measurements": {"summary": "This method failed its check, against internal photoemission from one group on 12 channels and photoemission from seven groups on silicon. Between channels, a change in the insulator's conduction edge over the channel's valence edge was 0.68 eV off (root mean square), where 0.5 was allowed and predicting no change gives 0.70. A change of insulator was 0.69 eV off for electrons, against 0.64, and 0.87 for holes, against 0.92. Without silica, both were about twice as far off as predicting no change. Against internal photoemission, the conduction edges of insulators other than silica lay 0.5 eV too low on silicon, on average, and 0.5 eV too high on germanium. Barriers for holes were 0.7 eV too high on average, and Al₂O₃'s and HfO₂'s on silicon 0.9 to 2.3 eV too high. Nine of the alloy channels weren't compared, SiGe among them. The channel's gap, which the barrier for electrons subtracts, is unchecked, as are the density, the permittivity and the bonds.", "properties": {}}, "caveats": ["The potential feels no long-range field, and it sets where the ions near the interface end up, and so the interface's dipole. Melting eight pairs again in r²SCAN moved their mean barriers by up to 0.7 eV, and the standard errors leave that out.", "A stack has a gap if r²SCAN gives it over 0.3 eV at its one k-point. The others are averaged in, and the mean is unsound if they are the majority.", "By our own rule, a cell is partly crystallised if its cations' strongest Bragg peak is over half a perfect crystal's. Glassy ones have 0.15 to 0.4 of it, and some lie between.", "The hybrid's gaps of these glasses can miss those of real films by about 2 eV either way. Silica's is 9.9 eV against a measured 8.9 (Afanas'ev and Stesmans, 2000)."], "percent_of_stacks_with_a_gap": 40.0, "channel_gap_ev": 0.915, "values": {"electron_barrier_ev": null, "hole_barrier_ev": null, "insulator_gap_ev": 9.708, "density_g_cm3": 1.936, "optical_permittivity": 1.97}, "standard_errors_of_sampling": {"electron_barrier_ev": 0.375, "hole_barrier_ev": 0.403, "insulator_gap_ev": 0.262, "density_g_cm3": 0.071, "optical_permittivity": 0.047}, "standard_deviation_between_stacks_ev": 1.13, "with_the_glass_edges_from": {"r2scan": {"electron_barrier_ev": null, "hole_barrier_ev": null}, "hse06": {"electron_barrier_ev": null, "hole_barrier_ev": null}, "dielectric_dependent_pbe0_at_rest": {"electron_barrier_ev": null, "hole_barrier_ev": null}}, "partly_crystallised_but_counted_with_the_rest": {"stacks": "0 of 10", "cells_of_the_glass": "0 of 5"}, "definitions": "The barrier for holes is the channel's valence edge less the insulator's, and that for electrons is the insulator's conduction edge less the channel's. By our own rule, the glass's valence edge passes over one filled level for every 20 anions, which in oxides usually puts it 0.2 to 0.7 eV under the highest, and with nitrogen can put it further. Its conduction edge passes over up to as many empty levels that are spread over fewer than ten atoms.", "notes_on_the_results": {"why_null": "Most of this design's stacks have no gap, so charge can cross their interfaces and pin the line-up. The mean barriers are left null, as are those of each stack with no gap."}, "run_times": ["r²SCAN and HSE06 on the channel's crystal in our DFT code (8 atoms): 120 s on 16 vCPUs (Intel Xeon).", "melt, quench and vibrations of the glass with PET-MAD, 6 runs (114 atoms): 2,326 to 2,442 s each on 4 vCPUs (AMD EPYC).", "r²SCAN relaxation of the glass in our DFT code, 5 runs (114 atoms): 423 to 877 s each on 16 vCPUs (AMD EPYC, Intel Xeon).", "levels of the glass in our DFT code, once with HSE06 and twice with dielectric-dependent PBE0, 5 runs (114 atoms): 280 to 1,039 s each on 16 vCPUs (AMD EPYC, Intel Xeon).", "r²SCAN relaxation of the glass in our DFT code, with no result: 3,830 s on 16 vCPUs (AMD EPYC).", "melt and quench of the insulator on the channel with PET-MAD, 10 runs (228 atoms): 974 to 1,493 s each on 16 vCPUs (AMD EPYC).", "r²SCAN relaxation of the stack in our DFT code, 10 runs (228 atoms): 219 to 529 s each on 16 vCPUs (Intel Xeon)."]}